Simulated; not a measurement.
{"formula": "SrCaMgSbAs", "space_group": "Cmc2_1", "property": "phonon spectrum", "method": {"name": "harmonic phonons by finite displacements in r²SCAN+rVV10", "program": "The DFT code for the forces and phonopy 4.13 for the interpolation, with our own scripts for the force constants and sums", "known_error": "In our tests of r²SCAN on insulators without moments, the highest optical frequency at Γ, without any longitudinal shift, was typically 1.3% from the measured one (91 crystals) and the entropy at 298 K 1.2% (62), with nine in ten within about 6 and 4%, but one soft polar mode was 30% too low."}, "notes": ["The force constants are from frozen waves at 6 distinct wavevectors, on a superlattice that is at least 9 Å across.", "The LO–TO splitting is from Born charges and ε∞ found by perturbation theory with r²SCAN.", "The optical frequencies at Γ are without the shift of the longitudinal modes.", "On a superlattice under 10 Å across the displacements may be off by 5% or more, since it has few of the long waves on which they rest.", "The sums over the modes are given whether or not the crystal survives to each temperature, and leave out anharmonicity and thermal expansion.", "An instability between the calculated wavevectors could be missed, as could a weak one to a uniform strain.", "The Debye temperature is that of a Debye spectrum with the same mean frequency, and can lie far from the usual one, which rests on the sound waves.", "The dispersion's lines are in the reciprocal axes of the conventional cell, and run from Γ up to the wave that doubles the primitive cell. A point with * is interpolated, which is least sure for the lowest branches, and can make a real mode imaginary. At ζ = 0 the longitudinal modes have their shift for that direction. On a superlattice under 10 Å across, a low mode with * can be off by half or more, as one was in our test of HfVGe.", "Wavevectors q are in the reciprocal axes of the conventional cell. After ≡ comes the shortest equivalent one.", "The values leave out spin–orbit coupling.", "The remaining notes are on the crystal's structure and ground state.", "Without spin–orbit coupling, a narrow gap in r²SCAN+rVV10 of a compound of Sb, Te, Hg or Tl can be too wide as well as too narrow."], "structure": {"cell": {"a": 4.539, "b": 17.746, "c": 7.073}, "sites": [["Sr", "4a", 0, 0.1913, 0], ["Ca", "4a", 0, 0.0207, 0.2808], ["Mg", "4a", 0, 0.4074, 0.1216], ["Sb", "4a", 0, 0.1713, 0.5107], ["As", "4a", 0, 0.4444, 0.4954]], "relaxed_in": "r²SCAN+rVV10", "starting_structure": "a calculated one from the Open Quantum Materials Database"}, "values": {"has_imaginary_modes": false, "highest_frequency_cm-1": 320, "optical_frequencies_at_gamma_cm-1": [72, 73, 82, 85, 88, 98, 100, 100, 116, 122, 124, 125, 131, 137, 152, 154, 164, 168, 173, 181, 196, 202, 257, 270, 277, 293, 294], "highest_longitudinal_frequency_at_gamma_cm-1": 305, "frequencies_at_zone_boundary_cm-1": {"q = (1, 0, 0) ≡ (0, 1, 0)": [39, 51, 55, 55, 76, 76, 78, 89, 95, 99, 100, 108, 117, 123, 127, 139, 151, 152, 155, 165, 172, 173, 182, 197, 214, 254, 278, 280, 293, 295], "q = (0, 0, 1/2)": [55, 55, 55, 55, 71, 71, 94, 94, 97, 97, 112, 112, 114, 114, 129, 129, 145, 145, 165, 165, 169, 169, 190, 190, 240, 240, 280, 280, 294, 294], "q = (1/2, 1/2, 0)": [58, 63, 70, 80, 86, 86, 93, 98, 104, 110, 112, 115, 124, 131, 133, 136, 137, 146, 159, 162, 164, 172, 181, 207, 210, 211, 263, 280, 300, 320], "q = (1, 0, 1/2) ≡ (0, 1, 1/2)": [60, 60, 61, 61, 80, 80, 89, 89, 95, 95, 111, 111, 118, 118, 125, 125, 145, 145, 165, 165, 171, 171, 192, 192, 236, 236, 280, 280, 294, 294], "q = (1/2, 1/2, 1/2)": [63, 63, 83, 83, 86, 86, 92, 92, 103, 103, 112, 112, 124, 124, 136, 136, 145, 145, 164, 164, 173, 173, 188, 188, 214, 214, 272, 272, 311, 311]}, "dispersion_cm-1": {"(ζ, 0, 0)": {"ζ = 0": [0, 0, 0, 72, 73, 82, 85, 93, 98, 100, 100, 116, 122, 125, 125, 131, 137, 152, 154, 164, 168, 181, 196, 202, 214, 257, 270, 277, 293, 305], "ζ = 1/2*": [59, 63, 70, 76, 86, 91, 93, 97, 103, 106, 111, 122, 122, 131, 133, 136, 137, 146, 160, 161, 164, 172, 181, 207, 210, 211, 263, 280, 301, 320], "ζ = 1": [39, 51, 55, 55, 76, 76, 78, 89, 95, 99, 100, 108, 117, 123, 127, 139, 151, 152, 155, 165, 172, 173, 182, 197, 214, 254, 278, 280, 293, 295]}, "(0, ζ, 0)": {"ζ = 0": [0, 0, 0, 72, 73, 82, 85, 88, 98, 100, 100, 116, 122, 125, 129, 137, 152, 153, 155, 164, 168, 173, 182, 196, 214, 258, 277, 280, 293, 294], "ζ = 1/2*": [23, 28, 41, 65, 70, 80, 86, 87, 98, 98, 106, 108, 116, 124, 131, 136, 152, 152, 155, 165, 170, 173, 182, 196, 214, 256, 277, 280, 293, 295], "ζ = 1": [39, 51, 55, 55, 76, 76, 78, 89, 95, 99, 100, 108, 117, 123, 127, 139, 151, 152, 155, 165, 172, 173, 182, 197, 214, 254, 278, 280, 293, 295]}, "(0, 0, ζ)": {"ζ = 0": [0, 0, 0, 72, 73, 82, 88, 93, 100, 100, 100, 116, 124, 125, 125, 131, 138, 152, 154, 164, 173, 180, 181, 202, 221, 257, 270, 280, 293, 294], "ζ = 1/4*": [29, 31, 46, 69, 73, 76, 91, 94, 97, 99, 101, 115, 119, 125, 126, 127, 139, 153, 157, 166, 171, 176, 184, 198, 226, 254, 273, 281, 293, 294], "ζ = 1/2": [55, 55, 55, 55, 71, 71, 94, 94, 97, 97, 112, 112, 114, 114, 129, 129, 145, 145, 165, 165, 169, 169, 190, 190, 240, 240, 280, 280, 294, 294]}}, "density_of_states": {"bin_width_cm-1": 20, "percent_of_modes": [0, 1, 4, 10, 14, 12, 14, 8, 9, 7, 4, 2, 1, 6, 3, 4, 0]}, "mean_frequency_cm-1": 149, "mean_frequency_by_element_cm-1": {"Sr": 98, "Ca": 172, "Mg": 236, "Sb": 103, "As": 135}, "debye_temperature_of_the_mean_frequency_K": 286, "widest_gap_cm-1": 12, "branch_groups": [{"branches": 28, "range_cm-1": [0, 281], "kinetic_energy_percent": {"As": 21, "Sr": 21, "Ca": 21, "Sb": 21, "Mg": 15}}, {"branches": 2, "range_cm-1": [293, 320], "kinetic_energy_percent": {"Mg": 88}}], "zero_point_energy_meV_per_atom": 27.7, "vibrational_free_energy_meV_per_atom": {"50 K": 27, "100 K": 22, "200 K": 0, "298 K": -32, "600 K": -177, "1000 K": -428}, "vibrational_entropy_J_per_K_mol_atoms": {"50 K": 4.5, "100 K": 13.6, "200 K": 27.5, "298 K": 36.7, "600 K": 53.7, "1000 K": 66.3}, "isochoric_heat_capacity_J_per_K_mol_atoms": {"50 K": 8.9, "100 K": 17.2, "200 K": 22.4, "298 K": 23.7, "600 K": 24.6, "1000 K": 24.8}, "isochoric_specific_heat_at_298_K_J_per_g_K": 0.34, "mean_on_site_force_constant_N_per_m": {"Sr": 55, "Ca": 76, "Mg": 87, "Sb": 94, "As": 87}, "rms_displacement_along_one_axis_at_298_K_Å": {"Sr": 0.11, "Ca": 0.102, "Mg": 0.106, "Sb": 0.098, "As": 0.091}, "rms_displacement_along_one_axis_at_0_K_Å": {"Sr": 0.047, "Ca": 0.053, "Mg": 0.059, "Sb": 0.04, "As": 0.043}, "rms_displacement_by_axis_at_298_K_Å": {"Sr": {"a": 0.11, "b": 0.098, "c": 0.12}, "Ca": {"a": 0.105, "b": 0.107, "c": 0.091}, "Mg": {"a": 0.094, "b": 0.107, "c": 0.115}, "Sb": {"a": 0.087, "b": 0.094, "c": 0.111}, "As": {"a": 0.091, "b": 0.094, "c": 0.09}}}, "ground_state": {"method": "r²SCAN+rVV10", "program": "dft", "energy_above_hull_meV_per_atom": 0, "magnetic_order": "none"}, "notes_on_the_results": {"notes": ["The zone's boundary is listed only where a wave doubles the cell. The softest mode there has 35% of its kinetic energy on Sb, 28% on As, 15% on Ca and 13% on Sr, and moves the atoms mostly along c."]}, "run_times": {"this_property": ["r²SCAN+rVV10 single point, 81 runs: from 16 s (10 atoms, 256 k-points) to 67 s (20 atoms, 128 k-points) on 16 vCPUs, summing to 56 min.", "r²SCAN DFPT permittivity and Born charges with their ground state (10 atoms, 120 k-points, 360-point k-mesh for the density and further k-points of its own for the field's response): 71 s on 16 vCPUs (AMD EPYC).", "phonopy, phonon spectrum and thermal properties from given force constants (10 atoms): 2 s on 4 vCPUs (Intel Xeon).", "phonopy, phonon density of states from given force constants (10 atoms): 1 s on 4 vCPUs (Intel Xeon).", "phonopy, phonon dispersion from given force constants (10 atoms): 2 s on 4 vCPUs (Intel Xeon).", "Together these used 15 vCPU-hours."]}}